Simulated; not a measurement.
{"material": "amorphous Sn₅₈Al₂₃In₁₉ oxide", "nominal_atomic_percent": {"Al": 8.24, "In": 6.81, "O": 64.16, "Sn": 20.79}, "how_its_cells_were_made": "The learned potential PET-MAD-S 1.6 cooled 6 melts of about 101 atoms (starting temperature 3500 to 3600 K) at 76 to 80 K/ps, with its pressure corrected to DFT's, to 45% of their starting temperature, and then to 300 K in a few ps. VASP, in r²SCAN+rVV10 without spin, then relaxed each glass's atoms and volume at 0 K. Springs kept the hot anions from pairing. So fast a quench leaves more disorder than a real glass has, and the composition may really crystallise or unmix.", "cell": "Number 6 of 6. One cell's values scatter about the glass's.", "atoms_in_the_cell": {"Al": 8, "In": 8, "O": 66, "Sn": 21}, "structure": {"method": "A learned potential's quench, last relaxed in r²SCAN+rVV10 by our DFT code.", "cubic_cell_side_angstrom": 11.054, "positions_angstrom": {"Al": [[6.24, 6.95, 10.1], [9.05, 7.39, 5.43], [0.64, 6.96, 9.33], [9.99, 10.94, 9.54], [9.15, 0.28, 4.25], [8.98, 8.05, 8.33], [9.58, 4.12, 1.22], [2.89, 0.07, 2.36]], "In": [[6.41, 5.12, 7.12], [8.67, 4.59, 4.62], [10.77, 1.85, 6.63], [1.57, 3.25, 3.66], [2.0, 0.58, 9.4], [6.92, 1.5, 6.28], [8.18, 0.63, 0.77], [4.2, 2.49, 1.01]], "O": [[11.03, 10.88, 5.85], [8.09, 5.2, 0.36], [6.17, 9.41, 2.39], [2.36, 6.92, 1.2], [4.95, 3.33, 7.33], [9.77, 8.3, 6.69], [5.77, 3.06, 10.37], [1.8, 5.69, 9.66], [3.42, 9.49, 1.56], [3.79, 1.2, 10.49], [7.29, 8.82, 7.83], [1.31, 10.67, 1.57], [10.94, 3.2, 2.13], [1.16, 1.98, 10.73], [4.62, 0.58, 2.21], [6.32, 0.23, 0.03], [4.6, 10.04, 9.58], [5.45, 3.69, 2.12], [6.98, 3.66, 5.68], [6.35, 8.64, 10.69], [5.45, 6.12, 0.55], [10.22, 6.48, 8.5], [9.99, 6.45, 4.31], [9.13, 9.15, 1.2], [8.31, 3.6, 8.23], [7.56, 7.98, 4.67], [10.17, 0.37, 0.2], [1.54, 7.88, 8.13], [6.51, 5.44, 9.15], [3.66, 3.55, 4.66], [8.38, 4.17, 2.67], [6.31, 5.48, 3.89], [8.89, 1.36, 5.61], [4.29, 7.17, 9.6], [2.81, 2.25, 8.29], [10.36, 4.3, 10.62], [10.66, 0.69, 3.3], [8.3, 0.12, 9.48], [10.29, 5.89, 1.58], [4.7, 9.4, 4.56], [7.9, 0.16, 2.93], [1.75, 5.25, 3.7], [6.06, 1.75, 4.33], [8.22, 7.37, 9.82], [10.2, 9.31, 8.87], [8.47, 2.68, 0.44], [7.81, 7.08, 1.98], [2.22, 10.36, 7.63], [1.45, 2.34, 5.54], [2.05, 9.59, 10.15], [9.56, 9.52, 4.15], [1.51, 8.84, 5.48], [8.47, 5.95, 6.45], [4.12, 0.78, 5.99], [2.34, 1.87, 2.23], [10.14, 3.82, 5.85], [4.38, 9.07, 7.07], [6.88, 10.49, 5.47], [3.0, 4.0, 0.07], [0.37, 3.62, 8.11], [0.71, 8.39, 2.71], [6.1, 0.87, 8.11], [2.37, 10.81, 4.0], [0.11, 7.73, 10.84], [0.02, 0.72, 8.45], [5.51, 6.76, 6.43]], "Sn": [[8.05, 8.88, 2.85], [1.59, 8.76, 0.86], [0.52, 9.99, 4.03], [5.12, 9.85, 0.67], [0.4, 9.4, 7.18], [5.83, 10.93, 3.73], [6.09, 8.58, 6.01], [9.24, 7.26, 0.47], [5.55, 3.66, 4.14], [3.47, 5.92, 10.98], [3.27, 2.52, 6.34], [9.84, 4.75, 7.6], [3.2, 10.08, 5.74], [4.77, 2.1, 8.97], [0.34, 1.38, 1.43], [6.61, 10.22, 9.19], [6.77, 5.35, 1.95], [7.59, 3.84, 10.06], [1.09, 3.81, 9.99], [0.46, 6.44, 3.0], [3.31, 8.75, 8.72]]}}, "density": {"method": "The volume that VASP's r²SCAN+rVV10 gave after the learned potential's quench.", "known_error": "It was 4% from the measured density (root mean square) in 45 oxide glasses and dense films.", "g_per_cm3": 5.76}, "thermal_conductivity": {"method": "Calculated by the harmonic theory of Allen and Feldman, in r²SCAN+rVV10 without spin, by our plane-wave PAW DFT code. That relaxed the cell's atoms again at its volume, to 0.003 eV/Å, and found its force constants by perturbation theory, at 500 eV and Γ. They were interpolated to 4×4×4 wavevectors, with the long-ranged forces of the Born charges. A mode's diffusivity sums its couplings to the others by the heat flux, and we gave that sum's delta function a Gaussian's standard deviation of 1.2 meV, which is four spacings of the lower half of the modes. The modes have Bose–Einstein statistics, and the structure is frozen at every temperature. Anharmonicity, the long free paths of sound waves, any electrons' heat and a film's interfaces are left out.", "known_error": "It usually reads low, and it failed its check on films. For about 55 bulk oxide glasses at room temperature, it gave a median 0.8 of the measured value, and 0.65 to 1.1 for eight in ten. About a quarter of those were measured as diffusivities, which we multiplied by our own heat capacities. For 19 oxide and nitride films the median was 0.8 too, but that range was 0.5 to 1.6, and it predicted the changes between one laboratory's films no better than assuming none. In–Zn and In–Ga–Zn oxides read 0.45 to 0.75, and no oxide of Hf or Zr could be checked. Other temperatures are nearly unchecked, and the cold values can be much lower still, as Si₃N₄'s was at 100 K.", "at_300_k_w_per_m_k": 0.755, "along_x_y_and_z_at_300_k_w_per_m_k": [0.772, 0.713, 0.781], "by_temperature_w_per_m_k": {"100 K": 0.404, "150 K": 0.539, "200 K": 0.636, "250 K": 0.705, "300 K": 0.755, "400 K": 0.818, "500 K": 0.853, "600 K": 0.874}}, "dielectric_response": {"method": "Perturbation theory in r²SCAN+rVV10 by our DFT code, on a shifted 2×2×2 mesh, with the ions' part from the harmonic modes at Γ. One soft mode can dominate that part in a cell.", "known_error": "These weren't themselves checked against measurements. In 356 oxide cells both constants were a median 2% above those of a method in VASP, whose static constant erred by about 25% against measured oxides. That one was 1.6 to 1.8 times too high for five of nine films with much La or Zr, and only 0.4 to 0.6 of the four highest measured constants, those of Nb₂O₅, SrTa₂O₆, LaLuO₃ and a bismuth borate.", "electronic_dielectric_constant": 3.86, "static_dielectric_constant": 14.5, "mean_born_charges_e": {"Al": 2.93, "In": 3.34, "O": -2.01, "Sn": 3.93}}, "run_times": ["r²SCAN+rVV10 relaxation, perturbation theory with a field and Allen–Feldman sums in our DFT code (103 atoms): 714 s on 16 vCPUs (AMD EPYC)."]}